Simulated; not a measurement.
{"formula": "TlEu(CO3)2", "space_group": "C2/c", "property": "effective masses", "method": {"name": "r²SCAN without spin–orbit coupling or phonons, as the bare bands' conductivity masses, averaged over each edge's carriers at 300 K", "program": "The DFT code and BoltzTraP2 26.3.1"}, "notes": ["A carrier's mass is the harmonic mean over directions.", "The distance to the next band is the least at one k-point, among the states within 0.1 eV of the edge.", "A density-of-states mass is that of one band with both spins which would hold as many carriers.", "Spin–orbit coupling on its heavy atoms can change the masses markedly.", "The moments are held in their order, which a real crystal may have lost at 300 K. Another order, even of nearly the same energy, can halve or double a heavy mass.", "Coordinates of k are in the reciprocal axes of the conventional cell.", "The remaining notes are on the crystal's structure and ground state.", "r²SCAN puts Eu's filled 4f levels too high, which narrows the gap of a compound of divalent Eu or closes it, and its volume can be 5% too small. It also binds trivalent Eu too weakly, by about 0.6 eV for each Eu atom beyond its usual error, in our test against measurement.", "Beside the open 4f shell of trivalent Ce, Eu or Yb, the gap in r²SCAN usually opens at the 4f levels, and was 4 to 8 times too narrow in our tests on five oxides.", "r²SCAN can choose the wrong magnetic order, or give one to a crystal that really has none."], "caution": "Some of these results are doubtful; see the notes after them.", "values": {"electron_mass_mₑ": 12, "electron_masses_by_direction_mₑ": {"along b": 8.8, "at 3° from a": 9.4, "at 3° from the normal to the ab plane": 36}, "electron_density_of_states_mass_mₑ": 7.5, "effective_density_of_conduction_states_at_300_K_per_cm3": 5.1e+20, "conduction_bottom_at": "zone-boundary point k = (0, 1, 0)", "distance_to_the_next_conduction_band_of_its_spin_eV": 0.0, "distance_to_the_conduction_bottom_of_the_other_spin_eV": 4.06, "hole_mass_mₑ": 2.4, "hole_masses_by_direction_mₑ": {"at 2° from [101]": 1.6, "along b": 1.7, "at 12° from [10−1]": 19}, "hole_density_of_states_mass_mₑ": 2.3, "effective_density_of_valence_states_at_300_K_per_cm3": 8.8e+19, "valence_top_at": "Γ", "distance_to_the_next_valence_band_of_its_spin_eV": 0.09, "distance_to_the_valence_top_of_the_other_spin_eV": 0.2}, "structure": {"cell": {"a": 8.921, "b": 9.531, "c": 7.111, "beta": 111.7}, "sites": [["Tl", "4e", 0, 0.1153, 0.25], ["Eu", "4e", 0, 0.5996, 0.25], ["C", "8f", 0.2315, 0.3825, 0.2562], ["O", "8f", 0.0888, 0.3858, 0.1113], ["O", "8f", 0.1712, 0.2166, 0.7295], ["O", "8f", 0.2361, 0.0157, 0.6167]], "relaxed_in": "r²SCAN", "starting_structure": "a guess, made by putting other elements into another crystal's structure, and relaxing or resizing it with learned potentials"}, "ground_state": {"method": "r²SCAN", "program": "dft", "energy_above_hull_meV_per_atom": 0, "magnetic_order": "ferromagnetic"}, "notes_on_the_results": {"notes": ["The gap of these bands, 0.19 eV, is well under HSE06's, 2.16, so their edges may be other states than the real ones, or have other shapes.", "The remaining notes are on the crystal's structure and ground state.", "Its Eu has a moment of about 6 μB, which marks it as trivalent, or nearly so. The real trivalent ion has no moment in its ground state, since its orbital moment, which is left out here, cancels its spin. r²SCAN also puts its one empty majority-spin 4f level at or just above the Fermi level, which closes any real gap or makes it far too narrow."], "on_the_method": {"known_error": "We have no test on magnets or on bands as narrow as its electrons', whose masses depend strongly on the functional, and whose real carriers often hop as small polarons."}}, "run_times": {"this_property": ["r²SCAN single point with band energies, 6 runs (20 atoms, 192 k-points, spin-polarised): from 24 s (bands at 1 k-point) to 83 s (bands at 320 k-points) on 16 vCPUs (Intel Xeon), summing to 5.2 min.", "BoltzTraP2, band interpolation and Boltzmann transport (20 atoms, 8 bands, 468 irreducible k-points): 7 s on 4 vCPUs (AMD EPYC).", "Together these used 84 vCPU-minutes."]}}